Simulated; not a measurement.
{"formula": "Hf3C2", "space_group": "Fddd", "property": "optical response and colour of a metal", "method": {"name": "r²SCAN", "program": "dft", "known_error": "In our tests on 21 metals, its reflectance near 633 nm missed the measured one by 4 percentage points in the median, but by 19 to 28 in copper, TiN and AuAl₂, and in an earlier test by 38 in VN."}, "notes": ["The spectrum is that of independent particles, without local fields or spin–orbit coupling. The free electrons' damping isn't calculated, but taken as 0.1 eV. The transitions between bands are smeared by 0.1 eV, and their lifetimes, which would smooth peaks and dips, are left out.", "A reflectance is a flat surface's at normal incidence, and the colour is that of its mirror reflection in daylight. They and ε are means over polarisations. The film is free-standing and has that mean ε, and the sunlight is AM1.5G. The sphere is far smaller than the wavelength, and a value for a range is a mean over photon energy.", "The lowest plasmon is taken as the first energy at which ε₁ rises through zero with an ε₂ under 2, or under 5 if that zero is sharp. The strongest peak of energy loss can lie far higher. Over 8 eV ε₁ often grazes zero, so the plasmon can be many eV wide, and another zero could have counted. Its energy hasn't been tested against measurement."], "structure": {"origin_choice": 2, "cell": {"a": 6.529, "b": 9.309, "c": 19.644}, "sites": [["Hf", "16e", 0.3658, 0.125, 0.125], ["Hf", "32h", 0.119, 0.3659, 0.2054], ["C", "16g", 0.125, 0.125, 0.0421], ["C", "16g", 0.125, 0.125, 0.375]], "relaxed_in": "r²SCAN", "starting_structure": "a calculated one from the Alexandria database"}, "values": {"unscreened_plasma_energy_of_free_electrons_eV": 2.82, "least_unscreened_plasma_energy_over_polarisations_eV": 2.45, "polarisation_of_plasmon_and_onset": "along b", "lowest_plasmon_eV": 20.29, "interband_onset_eV": null, "reflectance_percent": {"450 nm": 41, "550 nm": 45, "633 nm": 47, "650 nm": 47}, "permittivity_at_633_nm": {"ε1": 2.9, "ε2": 16}, "interband_ε2": {"0.5 eV": 51, "0.75 eV": 29, "1 eV": 19, "1.25 eV": 19, "1.5 eV": 18, "2 eV": 15, "3 eV": 9.6, "5 eV": 6.9}, "colour_CIELAB": {"L*": 72, "a*": 1, "b*": 4, "C*": 4}, "sunlight_absorbed_by_an_opaque_piece_percent": 51, "daylight_through_a_10_nm_film_percent": 32, "width_of_hyperbolic_range_eV": 0.0, "absorption_of_a_small_sphere_in_water_um2_per_um3": {"400 to 700 nm": 17, "700 to 1350 nm": 6.7}, "mean_interband_ε2_from_800_to_2500_nm": 25}, "ground_state": {"method": "r²SCAN", "program": "dft", "energy_above_hull_meV_per_atom": 0, "magnetic_order": "none"}, "notes_on_the_results": {"notes": ["The free electrons' plasma energy is 2.82 eV (2.5 along a, 3.4 along b and 2.5 along c). The plasmon is given for light polarised along b, where the crystal conducts best. That polarisation's ε₁ first rises through zero at 0.81 eV, but with an ε₂ of 28 that is too damped to count as a plasmon. The lowest zero that is sharp, or has little loss, is the plasmon at 20.29 eV.", "For light polarised along b, the ε₂ of the transitions between bands is already over 1 at 0.3 eV, the lowest energy that is looked at, so no onset is given. A clear window, in which it stays under 1 just above the plasmon, is looked for only where the plasmon lies under 5 eV.", "At 633 nm, depending on the polarisation, it reflects 48% along a, 44% along b and 48% along c, a contrast of 4 points.", "The absorption of a small sphere of it in water has no strong, clear peak between 0.5 and 5 eV, but rises to 47 μm² per μm³ by 5 eV. The sphere's plasmon needs ε₁ near −3.5 and a small ε₂.", "From 0.82 eV to 1.23 eV, ε₁ is negative for one polarisation and positive for another, and that is the widest of several such stretches. But to count as hyperbolic it has to be larger in size than ε₂ in both, and no such range is 0.05 eV wide. Within that stretch it comes nearest at 1.03 eV, where ε is 5.2 + 17i along a, 3.6 + 26i along b and −4.8 + 17i along c."]}, "run_times": {"this_property": ["r²SCAN single point with independent-particle optics (20 atoms, 240 k-points, 151 empty bands, k·p interpolation between the k-points): 2.8 h on 16 vCPUs (AMD EPYC)."]}}